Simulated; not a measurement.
{"formula": "Cr2FeIr", "space_group": "Immm", "property": "altermagnetism and spin splitting", "method": {"name": "r²SCAN", "program": "dft", "known_error": "Its classing of a given order agreed with a second analysis for all 137 antiferromagnets in our tests, so it is as sure as the calculated order and structure."}, "notes": ["In the calculated order, spins are opposed in all of the Cr–Cr pairs at 2.59 Å and in all of the Cr–Fe pairs at 2.63 Å. The real crystal's pattern can be another.", "The values leave out spin–orbit coupling.", "The remaining notes are on the crystal's structure and ground state.", "r²SCAN puts the magnetic metals Cr, Fe and Co too low in energy beside many of their compounds, so one that has been made can seem unstable, most of all where that element is among its competing phases.", "r²SCAN can give a metal moments that are too large, or that the real one lacks, and can choose the wrong order.", "r²SCAN's large moments on Cr made several metals' volumes over 5% too large in our tests."], "values": {"is_altermagnet": false, "largest_spin_moment_within_a_sphere_μB": 2.92}, "structure": {"cell": {"a": 3.545, "b": 3.777, "c": 7.945}, "sites": [["Cr", "4i", 0, 0, 0.2439], ["Fe", "2b", 0, 0.5, 0.5], ["Ir", "2d", 0.5, 0, 0.5]], "relaxed_in": "r²SCAN", "starting_structure": "a calculated one from the Alexandria database"}, "ground_state": {"method": "r²SCAN", "program": "dft", "energy_above_hull_meV_per_atom": 101, "magnetic_order": "antiferromagnetic"}, "notes_on_the_results": {"notes": ["It isn't an altermagnet, since a translation takes one spin's atoms to the other's, which makes the two spins' bands the same at every k-point. None of the orders that were searched is one.", "The remaining notes are on the crystal's structure and ground state.", "The crystal's relaxation began in space group I4/mmm with 4 atoms in the primitive cell, and didn't keep that symmetry."]}}